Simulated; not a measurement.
{"formula": "Mo2SeS3", "space_group": "P3m1", "property": "effective masses", "method": {"name": "r²SCAN+rVV10 without spin–orbit coupling or phonons, as the bare bands' conductivity masses, averaged over each edge's carriers at 300 K", "program": "The DFT code and BoltzTraP2 26.3.1", "known_error": "In our tests against HSE06 with spin–orbit coupling, r²SCAN's mean masses were 8% off for the electrons of 12 semiconductors and 13% off for the holes of nine, which were mostly too light."}, "notes": ["A carrier's mass is the harmonic mean over directions.", "The distance to the next band is the least at one k-point, among the states within 0.1 eV of the edge.", "Values are capped at 50 mₑ. A heavier mass is only rough, and the interpolation's noise can make it far too light."], "caution": "The crystal's structure or ground state is in some doubt; see the notes after the results.", "structure": {"cell": {"a": 3.205, "c": 12.596}, "sites": [["Mo", "1a", 0, 0, 0], ["Mo", "1b", "1/3", "2/3", 0.4899], ["Se", "1a", 0, 0, 0.6252], ["S", "1a", 0, 0, 0.3682], ["S", "1b", "1/3", "2/3", 0.1228], ["S", "1b", "1/3", "2/3", 0.8773]], "relaxed_in": "r²SCAN+rVV10", "starting_structure": "a calculated one from the Materials Project"}, "values": {"electron_mass_mₑ": 0.67, "electron_masses_by_direction_mₑ": {"in the ab plane": 0.45, "along c": "over 50"}, "electron_density_of_states_mass_mₑ": 2.0, "effective_density_of_conduction_states_at_300_K_per_cm3": 7.3e+19, "conduction_bottom_at": "K", "distance_to_the_next_conduction_band_eV": 0.45, "hole_mass_mₑ": 0.86, "hole_masses_by_direction_mₑ": {"in the ab plane": 0.74, "along c": 1.2}, "hole_density_of_states_mass_mₑ": 0.85, "effective_density_of_valence_states_at_300_K_per_cm3": 2e+19, "valence_top_at": "Γ", "distance_to_the_next_valence_band_eV": 0.44}, "ground_state": {"method": "r²SCAN+rVV10", "program": "dft", "energy_above_hull_meV_per_atom": 7, "magnetic_order": "none"}, "notes_on_the_results": {"notes": ["Electrons, whose edge lies at K: 0.45 mₑ in the ab plane and 100 along c, with a harmonic mean of 0.67. Their density-of-states mass, with all bands and valleys, is 2.04 mₑ. At the edge's own wavevector, the next band lies 0.48 eV higher. Among the states within 0.1 eV of the edge, that vertical distance falls to about 0.45 eV.", "The remaining notes are on the crystal's structure and ground state.", "An estimate puts this formula's other structure higher. It rests on a stored DFT result in the DFT code's r²SCAN, shifted by a fit to the scale of the DFT code's r²SCAN+rVV10. Only the shift depends on a structure that a learned potential relaxed.", "At its size, the gap in r²SCAN+rVV10 is typically 20 to 40% too narrow, by our tests, and can be under half the real one."]}, "run_times": {"this_property": ["r²SCAN+rVV10 single point with band energies, 2 runs (6 atoms, 225 k-points): 17 s (bands at 77 k-points) and 21 s (bands at 169 k-points) on 4 vCPUs (Intel Xeon).", "r²SCAN+rVV10 single point with band energies, 3 runs (6 atoms, 225 k-points): from 9 s (bands at 320 k-points) to 13 s (bands at 254 k-points) on 16 vCPUs (Intel Xeon), summing to 34 s.", "BoltzTraP2, band interpolation and Boltzmann transport (6 atoms, 4 bands, 460 irreducible k-points): 9 s on 4 vCPUs (AMD EPYC).", "Together these used 12 vCPU-minutes."]}}